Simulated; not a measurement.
{"formula": "CoPd12Cu6", "space_group": "R-3", "property": "Bader charges", "method": {"name": "r²SCAN, with Bader's analysis of the density", "program": "our DFT code", "known_error": "In our tests on over 100 crystals, our DFT code's and VASP's mean charges of an element differed by 0.01 e in the median, and by about 0.3 e at most, in perchlorates, where our DFT code's match a calculation with all the electrons."}, "notes": ["A Bader charge is not an oxidation state: in a salt it's usually smaller, and in an alloy it also counts how the atoms share the space.", "Our own script averages the atoms' charges, and gives any maximum of the density on a bond between two like atoms of a non-metal or metalloid to those atoms.", "Electrons between the atoms, as in an electride, count as an atom's unless the density has a maximum there.", "The remaining notes are on the crystal's structure and ground state.", "r²SCAN puts the magnetic metals Cr, Fe and Co too low in energy beside many of their compounds, so one that has been made can seem unstable, most of all where that element is among its competing phases.", "r²SCAN can give a metal moments that are too large, or that the real one lacks, and can choose the wrong order."], "caution": "The crystal's structure or ground state is in some doubt; see the notes after the results.", "values": {"mean_charges_e": {"Co": 0.61, "Pd": -0.18, "Cu": 0.25}, "mean_basin_volumes_Å3": {"Co": 10.9, "Pd": 15.3, "Cu": 11.3}}, "structure": {"cell": {"a": 11.731, "c": 6.601}, "sites": [["Co", "3a", 0, 0, 0], ["Pd", "18f", 0.0148, 0.1414, 0.6662], ["Pd", "18f", 0.0687, 0.5609, 0.6706], ["Cu", "18f", 0.0344, 0.281, 0.3313]], "relaxed_in": "r²SCAN", "starting_structure": "a calculated one from the Alexandria database"}, "ground_state": {"method": "r²SCAN", "program": "our DFT code", "energy_above_hull_meV_per_atom": 28, "magnetic_order": "antiferromagnetic", "kind_of_order_is_decided_in_this_method": false}, "notes_on_the_results": {"notes": ["The remaining notes are on the crystal's structure and ground state.", "The magnetic order is undecided, since the lowest states are too close to rank with confidence."]}, "run_times": {"this_property": ["Our DFT code, r²SCAN single point with Bader charges (38 atoms, 216 k-points, spin-polarised): 37 min on 32 vCPUs (Intel Xeon)."]}}